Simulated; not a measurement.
{"formula": "PtS2", "space_group": "Pbca", "property": "effective masses", "method": {"name": "r²SCAN+rVV10 without spin–orbit coupling or phonons, as the bare bands' conductivity masses, averaged over each edge's carriers at 300 K", "program": "The DFT code and BoltzTraP2 26.3.1", "known_error": "In our tests against HSE06 with spin–orbit coupling, r²SCAN's mean masses were 8% off for the electrons of 12 semiconductors and 13% off for the holes of nine, which were mostly too light."}, "notes": ["The layers lie in the ab plane.", "A carrier's mass is the harmonic mean over directions.", "The distance to the next band is the least at one k-point, among the states within 0.1 eV of the edge.", "Spin–orbit coupling on its heavy atoms can change the masses markedly.", "Coordinates of k are in the reciprocal axes of the conventional cell.", "The remaining notes are on the crystal's structure and ground state.", "The gap in r²SCAN+rVV10 is typically 20 to 30% too narrow, by our tests."], "structure": {"cell": {"a": 5.435, "b": 5.52, "c": 7.985}, "sites": [["Pt", "4a", 0, 0, 0], ["S", "8c", 0.1072, 0.113, 0.4206]], "relaxed_in": "r²SCAN+rVV10", "starting_structure": "a calculated one from the Alexandria database"}, "values": {"electron_mass_mₑ": 0.66, "electron_masses_by_direction_mₑ": {"along b": 0.45, "along a": 0.63, "along c": 1.4}, "electron_mass_within_layers_mₑ": 0.53, "electron_density_of_states_mass_mₑ": 1.8, "effective_density_of_conduction_states_at_300_K_per_cm3": 5.9e+19, "conduction_bottom_at": "near k = (0.3, 0.43, 0)", "distance_to_the_next_conduction_band_eV": 0.0, "hole_mass_mₑ": 0.74, "hole_masses_by_direction_mₑ": {"along c": 0.37, "along b": 1.2, "along a": 1.9}, "hole_mass_within_layers_mₑ": 1.5, "hole_density_of_states_mass_mₑ": 0.88, "effective_density_of_valence_states_at_300_K_per_cm3": 2.1e+19, "valence_top_at": "Γ", "distance_to_the_next_valence_band_eV": 0.78}, "ground_state": {"method": "r²SCAN+rVV10", "program": "dft", "energy_above_hull_meV_per_atom": 76, "magnetic_order": "none"}, "notes_on_the_results": {"notes": ["The remaining notes are on the crystal's structure and ground state.", "The crystal lies 76 meV per atom above another structure of this formula, a measured one (COD 1541044) in space group P-3m1."]}, "run_times": {"this_property": ["r²SCAN+rVV10 single point with band energies, 6 runs (12 atoms, 36 k-points): from 7 s (bands at 50 k-points) to 13 s (bands at 320 k-points) on 16 vCPUs (AMD EPYC), summing to 64 s.", "r²SCAN+rVV10 single point with band energies (12 atoms, 36 k-points, bands at 1 k-point): 6 s on 4 vCPUs (AMD EPYC).", "BoltzTraP2, band interpolation and Boltzmann transport (12 atoms, 5 bands, 783 irreducible k-points): 20 s on 4 vCPUs (AMD EPYC).", "Together these used 19 vCPU-minutes."]}}